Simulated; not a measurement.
{"series": "F between the atoms in ordered SiGe, at each charge, as a scatterer of heat", "what_changes": "the charge", "about": "These values are gathered from the members' own records, and the series may have further members that aren't given here. A pair of members is compared in the methods that have both. The methods disagree on it if two put it in opposite orders, each by more than any stated margin, and it's otherwise too close to tell if one is within that margin. Signs are counted likewise. A percentage is null where the mean size is within the margin. Agreement between methods doesn't show that they're right.", "quantities": [{"quantity": "the thermal resistivity that 1e20 defects per cm³ add at 300 K, in m K/kW", "methods_and_checks": ["Each value is from VASP's force constants in that method, our T-matrix for one defect, and phono3py's Boltzmann equation, with our own sum over the three lowest branches. HSE06 and PBEsol take part of their force constants from r²SCAN, so the three aren't independent. Scattering by free carriers is left out, and for dopants that give them the measured added resistivity is typically four times r²SCAN's. For other impurities r²SCAN's is typically off by a factor of 1.6, either way. Both missed our pass mark of 1.5. Defects nearly always lower the conductivity, so the tally of signs says little here."], "members": [{"member": "a charge of +1", "note": "It's rough in r²SCAN, for a reason that its own record gives.", "r²SCAN": 8.11}, {"member": "a charge of −1", "r²SCAN": 3.56, "HSE06": 3.44, "PBEsol": 4.43}]}, {"quantity": "the fall in the conductivity, as a mean over directions, at 300 K with 1e20 defects per cm³, in per cent", "methods_and_checks": ["Each value is from VASP's force constants in that method, our T-matrix for one defect, and phono3py's Boltzmann equation, with our own sum over the three lowest branches. HSE06 and PBEsol take part of their force constants from r²SCAN, so the three aren't independent. Scattering by free carriers is left out, and for dopants that give them the measured added resistivity is typically four times r²SCAN's. For other impurities r²SCAN's is typically off by a factor of 1.6, either way. Both missed our pass mark of 1.5. Defects nearly always lower the conductivity, so the tally of signs says little here."], "members": [{"member": "a charge of +1", "note": "It's rough in r²SCAN, for a reason that its own record gives.", "r²SCAN": 50.9}, {"member": "a charge of −1", "r²SCAN": 31.3, "HSE06": 31.5, "PBEsol": 32.2}]}]}